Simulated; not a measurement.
{"formula": "C6H8B2O4", "space_group": "P-1", "property": "spin–orbit splittings at the band edges", "method": {"name": "r²SCAN with spin–orbit coupling", "program": "dft", "known_error": "In our tests on 11 semiconductors with no atom heavier than tellurium, r²SCAN's split-off energies were typically 5% under the measured ones (in Carrier and Wei, arXiv:cond-mat/0403409), while its gaps are usually too narrow, and its spin splittings have had only one test against measurement (Sakano et al., arXiv:1205.3005)."}, "notes": ["The bands, and so the gap, were made self-consistent with spin–orbit coupling, with no atom moved.", "The crystal has an inversion, which with time reversal keeps every level twofold, so no band's spins are split.", "Coordinates of k are in the reciprocal axes of the conventional cell.", "The remaining notes are on the crystal's structure and ground state.", "In a crystal of molecules, the gap in r²SCAN+rVV10 was typically 35 to 45% narrower than by G₀W₀ in our tests."], "values": {"r²SCAN_gap_without_the_coupling_eV": 3.34, "r²SCAN_gap_with_the_coupling_eV": 3.34, "valence_top_at": "zone-boundary point k = (0.5, 0.5, −0.5)", "conduction_bottom_at": "zone-boundary point k = (0.5, 0, 0)", "valence_spin_splitting_meV": 0, "valence_spin_splitting_coefficient_α_eV_Å": 0, "conduction_spin_splitting_meV": 0, "conduction_spin_splitting_coefficient_α_eV_Å": 0}, "structure": {"cell": {"a": 4.895, "b": 5.102, "c": 7.268, "alpha": 107.58, "beta": 96.41, "gamma": 89.89}, "sites": [["C", "2i", 0.0068, 0.1327, 0.3551], ["C", "2i", 0.2098, 0.0503, 0.652], ["C", "2i", 0.2164, 0.1803, 0.5102], ["H", "2i", 0.2351, 0.4953, 0.0784], ["H", "2i", 0.3767, 0.0925, 0.7699], ["H", "2i", 0.3871, 0.3209, 0.5203], ["H", "2i", 0.3921, 0.7142, 0.8751], ["B", "2i", 0.0156, 0.2796, 0.1963], ["O", "2i", 0.216, 0.6939, 0.922], ["O", "2i", 0.2594, 0.3826, 0.1675]], "relaxed_in": "r²SCAN+rVV10", "starting_structure": "a measured one from the Crystallography Open Database"}, "ground_state": {"method": "r²SCAN+rVV10", "program": "dft", "energy_above_hull_meV_per_atom": 170, "magnetic_order": "none"}, "notes_on_the_results": {"notes": ["Without the coupling, neither edge is a threefold level that lies clear of the other bands, so no split-off energy is given.", "The remaining notes are on the crystal's structure and ground state.", "Its volume ends 8% smaller than in the measured structure from which it began. The calculation leaves out thermal and zero-point expansion."]}, "run_times": {"this_property": ["r²SCAN single point (20 atoms, 72 k-points): 9 s on 4 vCPUs (AMD EPYC).", "r²SCAN single point (20 atoms, 240 k-points): 8 s on 16 vCPUs (AMD EPYC).", "r²SCAN single point with band energies, 3 runs (20 atoms, 72 k-points): from 7 s to 8 s (both of those: bands at 30 k-points) on 16 vCPUs (AMD EPYC), summing to 23 s.", "r²SCAN+SOC single point with band energies (20 atoms, 72 k-points, with a search for the band edges over many further k-points): 14 s on 16 vCPUs (AMD EPYC).", "Together these used 13 vCPU-minutes."]}}